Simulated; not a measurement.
{"formula": "Cr2O3", "space_group": "Ia-3", "property": "orbital make-up of the electronic states", "method": {"name": "r²SCAN+U (U = 1 eV on Cr), with Löwdin's projections of the states", "program": "our DFT code", "known_error": "In our tests on eleven compounds of Cr to Ni, VASP's U, which acts on other orbitals than our DFT code's, gave the d states 1 to 9 points more of the valence edge, in one made the lowest empty state another band's, and moved the d states' centre up by up to 0.4 eV and the anion's p down by up to 0.6 in the five where those were compared, while another choice of orbitals often changes a share by 10 to 60% of itself."}, "notes": ["Our DFT code projects the states on free atoms' orbitals, made orthogonal by Löwdin's method, and our own script averages over energy, so counts and shares are approximate.", "A shell's centre is the mean energy of the middle 80% of its filled states, over all its element's atoms, and its marks are the means around their 10% and 90% points. Its count includes its share of the bonds, so a formally empty shell has one too.", "What a shell has below the lowest energy that is counted, as in the 2s bands of N, O and F, is left out, so its count can be short.", "Energies are from the valence-band top, and states are counted down to −12 eV. A shell may have gaps between its marks, so its centre is a mean and needn't be a level. Weight in a distant band can pull a mark far out, and the centre too.", "The U lowers the filled states of the shell that it acts on and raises the empty ones, so these figures depend on its size.", "The shares of the highest filled and the lowest empty state are means over any states that are degenerate with them. Those within 0.3 eV can differ, since a flatter band nearby can outweigh that state.", "The rest of the states lies in shells that aren't named, such as most elements' outer s, or in no orbital, as between the atoms. Most metals' empty p shells aren't projected on, so their neighbours' counts and shares take in part of that weight.", "The remaining notes are on the crystal's structure and ground state.", "In our tests on oxides, the gap in r²SCAN with a U missed measured ones by 0.5 eV on average, and was about as often too wide as too narrow.", "r²SCAN+U can choose the wrong magnetic order, or give one to a crystal that really has none."], "structure": {"cell": {"a": 9.292}, "sites": [["Cr", "8a", 0, 0, 0], ["Cr", "24d", 0.2892, 0, 0.25], ["O", "48e", 0.0923, 0.1402, 0.6348]], "relaxed_in": "r²SCAN+U (U = 1 eV on Cr)", "starting_structure": "a calculated one from the Alexandria database"}, "values": {"filled_shells": {"Cr 3d": {"electrons_per_atom": 4.1, "centre_eV": -2.83, "lower_mark_eV": -6.1, "upper_mark_eV": -0.7}, "O 2p": {"electrons_per_atom": 5.0, "centre_eV": -4.39, "lower_mark_eV": -6.4, "upper_mark_eV": -2.0}}, "shares_within_0.3_eV_of_the_valence_band_top_percent": {"Cr 3d": 57, "O 2p": 38, "the rest": 5}, "shares_within_0.3_eV_of_the_conduction_band_bottom_percent": {"Cr 3d": 74, "O 2p": 15, "the rest": 10}, "shares_of_the_highest_filled_state_percent": {"Cr 3d": 54, "O 2p": 41, "the rest": 5}, "shares_of_the_lowest_empty_state_percent": {"Cr 3d": 74, "O 2p": 17, "the rest": 9}, "other_spins_edge_below_the_valence_band_top_eV": 2.06, "other_spins_edge_above_the_conduction_band_bottom_eV": 0.54, "top_and_bottom_have_opposite_spins": false}, "ground_state": {"method": "r²SCAN+U", "program": "our DFT code", "energy_above_hull_meV_per_atom": 65, "magnetic_order": "ferromagnetic"}, "notes_on_the_results": {"notes": ["The remaining notes are on the crystal's structure and ground state.", "The crystal lies 65 meV per atom above another structure of this formula, a measured one (COD 9015000) in space group R-3c.", "The gap depends on the magnetic order: on the k-points of the final runs in r²SCAN+U, an order with opposed spins at +4.9 meV per Cr has a gap about 0.5 eV wider than the given order's."]}, "run_times": {"this_property": ["Our DFT code, r²SCAN+U single point with density of states (40 atoms, 4×4×4 k-mesh, 9×9×9 k-mesh for the density of states, spin-polarised): 46 s on 16 vCPUs (AMD EPYC)."]}}